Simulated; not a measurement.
{"formula": "V2Co3Ir3", "space_group": "Pmmm", "property": "plasma frequency and Fermi velocity", "method": {"name": "r²SCAN", "program": "The DFT code and BoltzTraP2 26.3.1", "known_error": "In our tests on 28 metals, its plasma frequencies missed the measured ones by 13% in the median and were mostly too high, most of all in the magnets Fe and FeSn, at 1.7 and 2.6 times the measured."}, "notes": ["BoltzTraP2 interpolated the bands from 1178 irreducible k-points. The sums over the Fermi surface are at 300 K, without spin–orbit coupling. The plasma frequency is Drude's, unscreened. All electrons are taken to have one mean free path λ, which isn't calculated. Correlations that make electrons heavier are left out.", "These are the figures of the magnetic order that is given, and can change much with that order.", "The remaining notes are on the crystal's structure and ground state.", "r²SCAN puts the magnetic metals Cr, Fe and Co too low in energy beside many of their compounds, so one that has been made can seem unstable, most of all where that element is among its competing phases.", "r²SCAN can give a metal moments that are too large, or that the real one lacks, and can choose the wrong order."], "caution": "The crystal's structure or ground state is in some doubt; see the notes after the results.", "structure": {"cell": {"a": 3.72, "b": 3.723, "c": 7.226}, "sites": [["V", "2q", 0, 0, 0.2476], ["Co", "1e", 0, 0.5, 0], ["Co", "2t", 0.5, 0.5, 0.2482], ["Ir", "1b", 0.5, 0, 0], ["Ir", "1d", 0.5, 0, 0.5], ["Ir", "1g", 0, 0.5, 0.5]], "relaxed_in": "r²SCAN", "starting_structure": "a calculated one from the Alexandria database"}, "values": {"plasma_frequency_eV": 3.76, "rms_fermi_velocity_1e5_m_per_s": 3.9, "resistivity_times_mean_free_path_1e-16_ohm_m2": 14.5, "lowest_plasma_frequency_eV": 2.87, "highest_plasma_frequency_eV": 4.22, "resistivity_times_mean_free_path_along_best_axis_1e-16_ohm_m2": 10.9, "resistivity_times_mean_free_path_along_worst_axis_1e-16_ohm_m2": 26.3}, "ground_state": {"method": "r²SCAN", "program": "dft", "energy_above_hull_meV_per_atom": 81, "magnetic_order": "antiferromagnetic", "kind_of_order_is_decided_in_this_method": false}, "notes_on_the_results": {"notes": ["The plasma frequency is 4.22 eV along a, 4.04 along b and 2.87 along c, with a root mean square of 3.76. On their own k-mesh, these sums have 0.45 states per eV and atom at the Fermi level.", "The resistivity times λ is 10.9 × 10⁻¹⁶ Ω m² along a, 13.0 along b and 26.3 along c, with a harmonic mean of 14.5.", "The remaining notes are on the crystal's structure and ground state.", "The magnetic order is undecided, since the lowest states are too close to rank with confidence."]}, "run_times": {"this_property": ["r²SCAN single point with band energies, 11 runs (16 atoms, 448 k-points, spin-polarised): from 39 s (bands at 79 k-points) to 89 s (bands at 295 k-points) on 16 vCPUs (AMD EPYC), summing to 13 min.", "BoltzTraP2, band interpolation and Boltzmann transport, 4 runs (16 atoms, 28 bands): from 8 s (79 irreducible k-points) to 22 s (1,178 irreducible k-points) on 4 vCPUs (Intel Xeon), summing to 49 s.", "Together these used 3.4 vCPU-hours."]}}